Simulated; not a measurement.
{"formula": "TiPdGe", "space_group": "P-62m", "property": "phonon-limited electrical resistivity", "method": {"name": "An attempt at harmonic phonons and their coupling to the electrons by linear response in r²SCAN, without spin–orbit coupling, and then at the Boltzmann equation, whose result our own script scales to the converged plasma energy", "program": "dft"}, "notes": ["The DFT code relaxed the crystal again in r²SCAN, where its volume is the same. Linear response gave its harmonic phonons and their coupling to the electrons, on a mesh that stands for a supercell 11 Å wide. The electrons' smearing of 0.4 eV, with which the phonons were calculated, can hide a weak charge-density wave. For the sums over the Fermi surface, the phonons and their coupling were interpolated onto a much denser mesh.", "The remaining notes are on the crystal's structure and ground state.", "A real form can lie above another if it is made at high pressure or temperature. DFT can also misrank two forms, as r²SCAN puts rutile above anatase, and hcp Co above bcc."], "caution": "Some of these results are doubtful; see the notes after them.", "values": {"resistivity_300K_microohm_cm": null}, "structure": {"cell": {"a": 6.595, "c": 3.714}, "sites": [["Ti", "3f", 0.4118, 0, 0], ["Pd", "3g", 0.7404, 0, 0.5], ["Ge", "1a", 0, 0, 0], ["Ge", "2d", "1/3", "2/3", 0.5]], "relaxed_in": "r²SCAN", "starting_structure": "a measured one from the Crystallography Open Database"}, "ground_state": {"method": "r²SCAN", "program": "dft", "energy_above_hull_meV_per_atom": 30, "magnetic_order": "none"}, "notes_on_the_results": {"notes": ["No value is given. It is a semimetal or a poor metal, with a plasma energy of 1.4 eV in r²SCAN, whose few carriers depend too much on the functional and the mesh.", "The run's numbers follow all the same. They may be far off.", "By the Boltzmann equation, phonons give a perfect crystal 120 μΩ cm at 300 K, as the inverse of its mean conductivity. It is 156 in the plane of a and b, and 82.4 along c.", "Carriers, in r²SCAN: a plasma energy of 1.44 eV, 0.22 states per eV per atom at the Fermi level, and a root mean square speed of 0.24 × 10⁶ m/s. The plasma energy is a root mean square over directions. It is 1.24 in the plane of a and b, and 1.78 along c. The density of states is averaged over much less than 0.1 eV, and a mean over that range differs from it.", "Scattering: λ = 0.18, and λ_tr = 0.21 with each collision counted by how much it turns the current. Half of λ_tr comes from phonons under 13.5 meV. The lifetime, by Drude's formula, is 19.5 fs.", "In μΩ cm, the resistivity is 1207 λ_tr over the square of the plasma energy in eV, times 0.96 for how fully 300 K excites the phonons, and times 1.06 for the rest: the current favours the states that scatter least, and the bands change within kT of the Fermi level. With only the temperature and the phonons' excitation changed, as in Ziman's formula, it rises by 0.361% per K at 300 K, and falls to 19.7 μΩ cm at 77 K, where that formula errs high. Half of the resistivity at 77 K comes from phonons under 10.6 meV.", "The mean free path, weighted by the current, is 5.83 nm. A square wire 8 nm wide along c, the best of three directions at right angles, would have 130 μΩ cm, if its walls scatter every electron diffusely. Wires in other directions may differ: in our two tests on cubic metals, they gave up to 7% more in NiAl, and about twice as much in ReO₃.", "By Drude's formula, the resistivity is scaled from the plasma energy on the Fermi surface's mesh to the converged one. The mean free path isn't scaled, and its change with the mesh isn't given. With an eighth of the points on the mesh for the Fermi surface, the resistivity comes out 4% lower, and changes by up to 4% along single directions, and the wire's differs by 3%. The full mesh's density of states is within 3% of the converged one. The phonons' own mesh wasn't refined. At q = (0, 0, 0.5) and q = (0.5, 0, 0.5) in the reciprocal axes of the cell that is given, where a distortion would double the primitive cell, the phonons are merely interpolated, so an instability there could be missed.", "The remaining notes are on the crystal's structure and ground state.", "The crystal lies 30 meV per atom above another structure of this formula, one from the Materials Project in space group Pnma."], "on_the_method": {"known_error": "In our tests it gave 0.35 to 1.6 times the measured resistivities of 37 compounds, and typically 0.85 times. Those runs had passed the checks that this one failed."}}, "run_times": {"this_property": ["r²SCAN single point, 2 runs (9 atoms): 7 s (96 k-points) and 19 s (832 k-points) on 4 vCPUs (AMD EPYC).", "r²SCAN relaxation (9 atoms, 360 k-points, 2 steps): 20 s on 4 vCPUs (AMD EPYC).", "r²SCAN DFPT electron–phonon coupling with its ground state, Boltzmann resistivity and Eliashberg equations (9 atoms, 324 k-points, 12-point q-mesh, 6,144-point fine k- and q-mesh): 13 min on 60 vCPUs (Intel Xeon).", "Together these used 13 vCPU-hours."]}}